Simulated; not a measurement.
{"formula": "La2Hf2O7", "space_group": "Cmc2_1", "property": "shifts of the vibrations at Γ with pressure", "method": {"name": "harmonic modes at Γ, from force constants by perturbation theory in r²SCAN, in cells with 2% less and more volume, with the shape and atoms relaxed", "program": "The DFT code, with our own scripts for the modes and their slopes", "known_error": "In our tests on 14 insulators without moments, half of 62 measured slopes, all under 10 cm⁻¹ per GPa, were met within 0.4, and nine in ten within 1.1."}, "notes": ["A Grüneisen parameter is −d ln ν/d ln V, and a slope is that times the frequency over the bulk modulus, both at zero pressure and 0 K.", "Under 50 cm⁻¹ neither a Grüneisen parameter nor a slope counts as a value, since a small error in the forces can change them much.", "In our tests, two codes' Grüneisen parameters differed by up to 0.15 for lines above 170 cm⁻¹, and mostly by up to 0.4 for those from 90 to 150, and none under 90 was compared. For a line near 90 cm⁻¹ that pressure softens fast, they were −5.9 and −4.4.", "Polar modes are taken at their transverse frequencies.", "Wavevectors q are in the reciprocal axes of the conventional cell.", "The values leave out spin–orbit coupling.", "The remaining notes are on the crystal's structure and ground state.", "The gap in r²SCAN is typically 20 to 30% too narrow, by our tests."], "caution": "Some of these results are doubtful; see the notes after them.", "values": {"highest_mode_slope_cm-1_per_GPa": 3.9, "highest_mode_gruneisen_parameter": 0.53, "least_gruneisen_parameter_of_modes_from_50_cm-1": null, "modes": [{"frequency_cm-1": 35, "symmetry": "A1", "allowed_in": "Raman and infrared", "gruneisen_parameter": null, "slope_cm-1_per_GPa": null, "kinetic_energy_and_motion": "La 76%, O 15%"}, {"frequency_cm-1": 54, "symmetry": "B2", "allowed_in": "Raman and infrared", "gruneisen_parameter": 0.5, "slope_cm-1_per_GPa": 0.3, "kinetic_energy_and_motion": "La 44%, Hf 42%"}, {"frequency_cm-1": 64, "symmetry": "B1", "allowed_in": "Raman and infrared", "gruneisen_parameter": 0.7, "slope_cm-1_per_GPa": 0.4, "kinetic_energy_and_motion": "La 68%, Hf 25%"}, {"frequency_cm-1": 72, "symmetry": "A2", "allowed_in": "Raman", "gruneisen_parameter": 0.1, "slope_cm-1_per_GPa": 0.1, "kinetic_energy_and_motion": "Hf 58%, La 36%"}, {"frequency_cm-1": 85, "symmetry": "B2", "allowed_in": "Raman and infrared", "gruneisen_parameter": -2.3, "slope_cm-1_per_GPa": -1.8, "kinetic_energy_and_motion": "Hf 53%, La 38%"}, {"frequency_cm-1": 85, "symmetry": "A1", "allowed_in": "Raman and infrared", "gruneisen_parameter": -1.0, "slope_cm-1_per_GPa": -0.8, "kinetic_energy_and_motion": "La 66%, Hf 22%"}, {"frequency_cm-1": 98, "symmetry": "A2", "allowed_in": "Raman", "gruneisen_parameter": 0.6, "slope_cm-1_per_GPa": 0.5, "kinetic_energy_and_motion": "La 74%, Hf 21%"}, {"frequency_cm-1": 99, "symmetry": "B2", "allowed_in": "Raman and infrared", "gruneisen_parameter": -0.5, "slope_cm-1_per_GPa": -0.5, "kinetic_energy_and_motion": "Hf 46%, La 30%, O 24%"}, {"frequency_cm-1": 101, "symmetry": "A1", "allowed_in": "Raman and infrared", "gruneisen_parameter": -1.1, "slope_cm-1_per_GPa": -1.0, "kinetic_energy_and_motion": "La 42%, Hf 42%, O 16%"}, {"frequency_cm-1": 104, "symmetry": "B1", "allowed_in": "Raman and infrared", "gruneisen_parameter": 0.8, "slope_cm-1_per_GPa": 0.8, "kinetic_energy_and_motion": "Hf 59%, La 31%"}, {"frequency_cm-1": 104, "symmetry": "A2", "allowed_in": "Raman", "gruneisen_parameter": 0.5, "slope_cm-1_per_GPa": 0.5, "kinetic_energy_and_motion": "La 62%, Hf 22%, O 16%"}, {"frequency_cm-1": 108, "symmetry": "A1", "allowed_in": "Raman and infrared", "gruneisen_parameter": -0.3, "slope_cm-1_per_GPa": -0.3, "kinetic_energy_and_motion": "Hf 42%, La 40%, O 17%"}, {"frequency_cm-1": 119, "symmetry": "A2", "allowed_in": "Raman", "gruneisen_parameter": 0.6, "slope_cm-1_per_GPa": 0.7, "kinetic_energy_and_motion": "Hf 79%, La 17%"}, {"frequency_cm-1": 123, "symmetry": "B2", "allowed_in": "Raman and infrared", "gruneisen_parameter": null, "slope_cm-1_per_GPa": null, "kinetic_energy_and_motion": "La 54%, O 40%"}, {"frequency_cm-1": 124, "symmetry": "B1", "allowed_in": "Raman and infrared", "gruneisen_parameter": 1.2, "slope_cm-1_per_GPa": 1.5, "kinetic_energy_and_motion": "La 51%, Hf 35%"}, {"frequency_cm-1": 130, "symmetry": "B2", "allowed_in": "Raman and infrared", "gruneisen_parameter": 0.2, "slope_cm-1_per_GPa": 0.2, "kinetic_energy_and_motion": "La 88%"}, {"frequency_cm-1": 141, "symmetry": "A1", "allowed_in": "Raman and infrared", "gruneisen_parameter": 0.6, "slope_cm-1_per_GPa": 0.8, "kinetic_energy_and_motion": "Hf 53%, La 30%, O 17%"}, {"frequency_cm-1": 155, "symmetry": "A1", "allowed_in": "Raman and infrared", "gruneisen_parameter": 0.1, "slope_cm-1_per_GPa": 0.2, "kinetic_energy_and_motion": "La 41%, O 40%, Hf 19%"}, {"frequency_cm-1": 167, "symmetry": "B2", "allowed_in": "Raman and infrared", "gruneisen_parameter": 0.1, "slope_cm-1_per_GPa": 0.1, "kinetic_energy_and_motion": "O 41%, La 38%, Hf 21%"}, {"frequency_cm-1": 179, "symmetry": "A1", "allowed_in": "Raman and infrared", "gruneisen_parameter": 0.41, "slope_cm-1_per_GPa": 0.7, "kinetic_energy_and_motion": "Hf 47%, O 33%, La 21%"}, {"frequency_cm-1": 185, "symmetry": "B2", "allowed_in": "Raman and infrared", "gruneisen_parameter": -0.18, "slope_cm-1_per_GPa": -0.3, "kinetic_energy_and_motion": "Hf 61%, La 22%, O 17%"}, {"frequency_cm-1": 201, "symmetry": "A2", "allowed_in": "Raman", "gruneisen_parameter": -0.24, "slope_cm-1_per_GPa": -0.5, "kinetic_energy_and_motion": "O 78%"}, {"frequency_cm-1": 201, "symmetry": "A1", "allowed_in": "Raman and infrared", "gruneisen_parameter": null, "slope_cm-1_per_GPa": null, "kinetic_energy_and_motion": "O 73%"}, {"frequency_cm-1": 206, "symmetry": "B1", "allowed_in": "Raman and infrared", "gruneisen_parameter": -0.51, "slope_cm-1_per_GPa": -1.0, "kinetic_energy_and_motion": "O 77%, Hf 17%"}, {"frequency_cm-1": 218, "symmetry": "A1", "allowed_in": "Raman and infrared", "gruneisen_parameter": 1.82, "slope_cm-1_per_GPa": 3.8, "kinetic_energy_and_motion": "O 65%, Hf 25%"}, {"frequency_cm-1": 218, "symmetry": "B2", "allowed_in": "Raman and infrared", "gruneisen_parameter": 0.71, "slope_cm-1_per_GPa": 1.5, "kinetic_energy_and_motion": "O 70%, La 19%"}, {"frequency_cm-1": 236, "symmetry": "B2", "allowed_in": "Raman and infrared", "gruneisen_parameter": 1.45, "slope_cm-1_per_GPa": 3.2, "kinetic_energy_and_motion": "O 88%"}, {"frequency_cm-1": 239, "symmetry": "A1", "allowed_in": "Raman and infrared", "gruneisen_parameter": 0.3, "slope_cm-1_per_GPa": 0.7, "kinetic_energy_and_motion": "O 79%"}, {"frequency_cm-1": 244, "symmetry": "B2", "allowed_in": "Raman and infrared", "gruneisen_parameter": 1.62, "slope_cm-1_per_GPa": 3.7, "kinetic_energy_and_motion": "O 74%, Hf 23%"}, {"frequency_cm-1": 255, "symmetry": "A1", "allowed_in": "Raman and infrared", "gruneisen_parameter": 1.51, "slope_cm-1_per_GPa": 3.6, "kinetic_energy_and_motion": "O 86%"}, {"frequency_cm-1": 261, "symmetry": "B1", "allowed_in": "Raman and infrared", "gruneisen_parameter": 0.84, "slope_cm-1_per_GPa": 2.1, "kinetic_energy_and_motion": "O 90%"}, {"frequency_cm-1": 267, "symmetry": "A2", "allowed_in": "Raman", "gruneisen_parameter": 0.82, "slope_cm-1_per_GPa": 2.1, "kinetic_energy_and_motion": "O 96%"}, {"frequency_cm-1": 273, "symmetry": "B2", "allowed_in": "Raman and infrared", "gruneisen_parameter": 1.53, "slope_cm-1_per_GPa": 4.0, "kinetic_energy_and_motion": "O 76%, Hf 21%"}, {"frequency_cm-1": 277, "symmetry": "B1", "allowed_in": "Raman and infrared", "gruneisen_parameter": 0.63, "slope_cm-1_per_GPa": 1.6, "kinetic_energy_and_motion": "O 93%"}, {"frequency_cm-1": 279, "symmetry": "A2", "allowed_in": "Raman", "gruneisen_parameter": 1.23, "slope_cm-1_per_GPa": 3.3, "kinetic_energy_and_motion": "O 99%"}, {"frequency_cm-1": 279, "symmetry": "A1", "allowed_in": "Raman and infrared", "gruneisen_parameter": -0.69, "slope_cm-1_per_GPa": -1.8, "kinetic_energy_and_motion": "O 76%, Hf 20%"}, {"frequency_cm-1": 280, "symmetry": "B2", "allowed_in": "Raman and infrared", "gruneisen_parameter": -0.24, "slope_cm-1_per_GPa": -0.6, "kinetic_energy_and_motion": "O 76%, Hf 17%"}, {"frequency_cm-1": 310, "symmetry": "B1", "allowed_in": "Raman and infrared", "gruneisen_parameter": 1.17, "slope_cm-1_per_GPa": 3.4, "kinetic_energy_and_motion": "O 98%"}, {"frequency_cm-1": 327, "symmetry": "A1", "allowed_in": "Raman and infrared", "gruneisen_parameter": 1.28, "slope_cm-1_per_GPa": 4.0, "kinetic_energy_and_motion": "O 94%"}, {"frequency_cm-1": 333, "symmetry": "B2", "allowed_in": "Raman and infrared", "gruneisen_parameter": -0.18, "slope_cm-1_per_GPa": -0.6, "kinetic_energy_and_motion": "O 81%"}, {"frequency_cm-1": 334, "symmetry": "A1", "allowed_in": "Raman and infrared", "gruneisen_parameter": 0.55, "slope_cm-1_per_GPa": 1.7, "kinetic_energy_and_motion": "O 86%"}, {"frequency_cm-1": 338, "symmetry": "A2", "allowed_in": "Raman", "gruneisen_parameter": 1.02, "slope_cm-1_per_GPa": 3.2, "kinetic_energy_and_motion": "O 99%"}, {"frequency_cm-1": 346, "symmetry": "A2", "allowed_in": "Raman", "gruneisen_parameter": 1.55, "slope_cm-1_per_GPa": 5.1, "kinetic_energy_and_motion": "O 99%"}, {"frequency_cm-1": 355, "symmetry": "B2", "allowed_in": "Raman and infrared", "gruneisen_parameter": 0.76, "slope_cm-1_per_GPa": 2.5, "kinetic_energy_and_motion": "O 90%"}, {"frequency_cm-1": 356, "symmetry": "B1", "allowed_in": "Raman and infrared", "gruneisen_parameter": 1.76, "slope_cm-1_per_GPa": 5.9, "kinetic_energy_and_motion": "O 100%"}, {"frequency_cm-1": 409, "symmetry": "A1", "allowed_in": "Raman and infrared", "gruneisen_parameter": 0.73, "slope_cm-1_per_GPa": 2.8, "kinetic_energy_and_motion": "O 96%"}, {"frequency_cm-1": 437, "symmetry": "A1", "allowed_in": "Raman and infrared", "gruneisen_parameter": 1.18, "slope_cm-1_per_GPa": 4.9, "kinetic_energy_and_motion": "O 93%"}, {"frequency_cm-1": 457, "symmetry": "A1", "allowed_in": "Raman and infrared", "gruneisen_parameter": 2.31, "slope_cm-1_per_GPa": 10.0, "kinetic_energy_and_motion": "O 98%; stretches Hf–O"}, {"frequency_cm-1": 460, "symmetry": "B2", "allowed_in": "Raman and infrared", "gruneisen_parameter": 0.76, "slope_cm-1_per_GPa": 3.3, "kinetic_energy_and_motion": "O 95%; stretches Hf–O"}, {"frequency_cm-1": 463, "symmetry": "B2", "allowed_in": "Raman and infrared", "gruneisen_parameter": 1.25, "slope_cm-1_per_GPa": 5.5, "kinetic_energy_and_motion": "O 98%"}, {"frequency_cm-1": 509, "symmetry": "B2", "allowed_in": "Raman and infrared", "gruneisen_parameter": 1.77, "slope_cm-1_per_GPa": 8.5, "kinetic_energy_and_motion": "O 97%; stretches Hf–O"}, {"frequency_cm-1": 562, "symmetry": "A1", "allowed_in": "Raman and infrared", "gruneisen_parameter": 0.32, "slope_cm-1_per_GPa": 1.7, "kinetic_energy_and_motion": "O 100%; stretches Hf–O"}, {"frequency_cm-1": 564, "symmetry": "B2", "allowed_in": "Raman and infrared", "gruneisen_parameter": 1.1, "slope_cm-1_per_GPa": 5.9, "kinetic_energy_and_motion": "O 98%; stretches Hf–O"}, {"frequency_cm-1": 568, "symmetry": "A2", "allowed_in": "Raman", "gruneisen_parameter": 1.1, "slope_cm-1_per_GPa": 5.9, "kinetic_energy_and_motion": "O 98%; stretches Hf–O"}, {"frequency_cm-1": 571, "symmetry": "B1", "allowed_in": "Raman and infrared", "gruneisen_parameter": 1.17, "slope_cm-1_per_GPa": 6.3, "kinetic_energy_and_motion": "O 98%; stretches Hf–O"}, {"frequency_cm-1": 577, "symmetry": "A2", "allowed_in": "Raman", "gruneisen_parameter": 1.04, "slope_cm-1_per_GPa": 5.7, "kinetic_energy_and_motion": "O 98%; stretches Hf–O"}, {"frequency_cm-1": 597, "symmetry": "B1", "allowed_in": "Raman and infrared", "gruneisen_parameter": 0.88, "slope_cm-1_per_GPa": 5.0, "kinetic_energy_and_motion": "O 98%; stretches Hf–O"}, {"frequency_cm-1": 602, "symmetry": "B2", "allowed_in": "Raman and infrared", "gruneisen_parameter": 1.18, "slope_cm-1_per_GPa": 6.7, "kinetic_energy_and_motion": "O 98%; stretches Hf–O"}, {"frequency_cm-1": 605, "symmetry": "A1", "allowed_in": "Raman and infrared", "gruneisen_parameter": 1.22, "slope_cm-1_per_GPa": 7.0, "kinetic_energy_and_motion": "O 98%; stretches Hf–O"}, {"frequency_cm-1": 639, "symmetry": "A1", "allowed_in": "Raman and infrared", "gruneisen_parameter": 1.4, "slope_cm-1_per_GPa": 8.5, "kinetic_energy_and_motion": "O 95%; stretches Hf–O"}, {"frequency_cm-1": 672, "symmetry": "B2", "allowed_in": "Raman and infrared", "gruneisen_parameter": 0.79, "slope_cm-1_per_GPa": 5.0, "kinetic_energy_and_motion": "O 95%; stretches Hf–O"}, {"frequency_cm-1": 774, "symmetry": "A1", "allowed_in": "Raman and infrared", "gruneisen_parameter": 0.52, "slope_cm-1_per_GPa": 3.8, "kinetic_energy_and_motion": "O 98%; stretches Hf–O"}, {"frequency_cm-1": 775, "symmetry": "B2", "allowed_in": "Raman and infrared", "gruneisen_parameter": 0.53, "slope_cm-1_per_GPa": 3.9, "kinetic_energy_and_motion": "O 100%; stretches Hf–O"}], "bulk_modulus_GPa": 106, "percent_change_of_axes_for_1_percent_of_volume": {"a": 0.09, "b": 0.58, "c": 0.33}}, "structure": {"cell": {"a": 4.076, "b": 27.328, "c": 5.754}, "sites": [["La", "4a", 0, 0.0572, 0], ["La", "4a", 0, 0.215, 0.4316], ["Hf", "4a", 0, 0.3418, 0.4513], ["Hf", "4a", 0, 0.446, 0.9676], ["O", "4a", 0, 0.0426, 0.4453], ["O", "4a", 0, 0.1495, 0.9508], ["O", "4a", 0, 0.2842, 0.6791], ["O", "4a", 0, 0.2911, 0.1886], ["O", "4a", 0, 0.39, 0.7403], ["O", "4a", 0, 0.4104, 0.2729], ["O", "4a", 0, 0.4866, 0.6432]], "relaxed_in": "r²SCAN", "starting_structure": "a guess, made by putting other elements into another crystal's structure, and relaxing or resizing it with learned potentials"}, "ground_state": {"method": "r²SCAN", "program": "dft", "energy_above_hull_meV_per_atom": 64, "magnetic_order": "none"}, "notes_on_the_results": {"notes": ["The lines at 35, 123 and 201 cm⁻¹ move too unevenly on the two sides to have a single slope. Squeezing and stretching give Grüneisen parameters of 7.36 and −4.93 at 35 cm⁻¹; 0.33 and −1.76 at 123 cm⁻¹; 1.05 and 0.26 at 201 cm⁻¹. Any other figure for such a line is the mean of the two sides', and counts as no value.", "Its harmonic spectrum, by frozen waves, has a mode of 99i cm⁻¹ at q = (1/2, 1/2, 0), so the crystal may distort at 0 K, and all of this is for the undistorted structure.", "The remaining notes are on the crystal's structure and ground state.", "The crystal lies 64 meV per atom above another structure of this formula, one from the Materials Project in space group Fd-3m."]}, "run_times": {"this_property": ["r²SCAN relaxation in a fixed cell, 8 runs (22 atoms, 189 k-points): from 25 s (1 step) to 4.1 min (8 steps) on 16 vCPUs, summing to 13 min.", "r²SCAN DFPT Γ-point phonons with their ground state, 3 runs (22 atoms, 40 k-points): 80 to 94 s each on 16 vCPUs (AMD EPYC), summing to 4.3 min.", "Together these used 4.5 vCPU-hours."]}}